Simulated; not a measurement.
{"formula": "SrNbO3", "space_group": "Pm-3m", "property": "core-level shift in X-ray photoemission", "of": {"line": "Sr 3d", "reference": "strontium, in space group 225"}, "method": {"name": "r²SCAN without spin–orbit coupling, with a core electron lifted to the Fermi level on one atom in a supercell of 40 atoms, and the valence electrons relaxed (ΔSCF). Our own script subtracts the reference crystal's result", "program": "VASP 6.6.1", "known_error": "In our tests on 43 lines of metals it missed the measured shifts by 0.3 eV on average, and Pd's and Pt's in intermetallics were about 0.6 too high."}, "notes": ["A positive shift is a higher binding energy than the reference's. The initial-state part is from the level's depth in the ground state, and the screening part is positive where the hole is screened less well than in the reference. Satellites, vibrations and surfaces are left out.", "The level's depth is from the crystal's own cell, and the screening part from two runs of the supercell with the same settings, with the hole and without. There the hole's atom is a species of its own, and the others may have softer PAW files.", "The reference was calculated at its measured structure.", "The remaining notes are on the crystal's structure and ground state.", "A measured crystal that otherwise matches it is reported with a distortion to a lower symmetry, which the calculated one lacks."], "values": {"binding_energy_from_the_fermi_level_eV": 135.17, "binding_energy_shift_eV": 0.97, "initial_state_part_eV": 0.06, "screening_part_eV": 0.91, "counted_from": "the Fermi level", "reference_counted_from": "the Fermi level"}, "structure": {"cell": {"a": 4.038}, "sites": [["Sr", "1a", 0, 0, 0], ["Nb", "1b", 0.5, 0.5, 0.5], ["O", "3c", 0, 0.5, 0.5]], "relaxed_in": "r²SCAN", "starting_structure": "a calculated one from the Materials Project"}, "ground_state": {"method": "r²SCAN", "program": "our DFT code", "energy_above_hull_meV_per_atom": 4, "magnetic_order": "none"}, "run_times": {"this_property": ["VASP, r²SCAN ground state with its core levels, 2 runs: 18 s (5 atoms, 1,372 k-points) and 19 s (1 atom, 16×16×16 k-mesh) on 16 vCPUs (AMD EPYC).", "VASP, r²SCAN ΔSCF core-level binding energy from a ground state and a core-hole run, 2 runs: 3.3 min (40 atoms, 54 k-points) and 13 min (27 atoms, 16 k-points) on 16 vCPUs (Intel Xeon).", "Together these used 4.5 vCPU-hours.", "Its runs, timed or not, include those on its reference."]}}